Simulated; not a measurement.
{"formula": "Y3Al4Si2", "space_group": "P-62m", "property": "Bader charges", "method": {"name": "r²SCAN, with Bader's analysis of the density", "program": "our DFT code", "known_error": "In our tests on over 100 crystals, our DFT code's and VASP's mean charges of an element differed by 0.01 e in the median, and by about 0.3 e at most, in perchlorates, where our DFT code's match a calculation with all the electrons."}, "notes": ["Sites are numbered by element in the order of the structure's list, and are given only where an element's atoms differ by 0.05 e or more.", "A Bader charge is not an oxidation state: in a salt it's usually smaller, and in an alloy it also counts how the atoms share the space.", "Our own script averages the atoms' charges, and gives any maximum of the density on a bond between two like atoms of a non-metal or metalloid to those atoms.", "Electrons between the atoms, as in an electride, count as an atom's unless the density has a maximum there."], "structure": {"cell": {"a": 7.049, "c": 4.151}, "sites": [["Y", "3f", 0.4025, 0, 0], ["Al", "1a", 0, 0, 0], ["Al", "3g", 0.7485, 0, 0.5], ["Si", "2d", "1/3", "2/3", 0.5]], "relaxed_in": "r²SCAN", "starting_structure": "a calculated one from the Alexandria database"}, "values": {"mean_charges_e": {"Y": 1.48, "Al": 0.06, "Si": -2.34}, "charges_of_unlike_sites_e": {"Al1": -0.86, "Al2": 0.36}, "mean_basin_volumes_Å3": {"Y": 16.1, "Al": 17.5, "Si": 30.1}}, "ground_state": {"method": "r²SCAN", "program": "our DFT code", "energy_above_hull_meV_per_atom": 46, "magnetic_order": "none"}, "run_times": {"this_property": ["Our DFT code, r²SCAN single point with Bader charges (9 atoms, 588 k-points): 24 s on 4 vCPUs (AMD EPYC)."]}}